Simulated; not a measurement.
{"formula": "VMo3", "space_group": "Fm-3m", "property": "orbital make-up of the electronic states", "method": {"name": "r²SCAN, with Löwdin's projections of the states", "program": "our DFT code", "known_error": "In our tests on 61 crystals, our DFT code and VASP agreed within 0.05 eV on a centre and 1 point on a share nine times in ten, but another choice of orbitals often changes a share by 10 to 60% of itself, and typically moves a centre by 0.1 eV, or by 0.3 for an early metal's d and 0.7 for a metal's p."}, "notes": ["Our DFT code projects the states on free atoms' orbitals, made orthogonal by Löwdin's method, and our own script averages over energy, so counts and shares are approximate.", "A shell's centre is the mean energy of the middle 80% of its filled states, over all its element's atoms, and its marks are the means around their 10% and 90% points. Its count includes its share of the bonds, so a formally empty shell has one too.", "Energies are from the Fermi level, and states are counted down to −17 eV. A shell may have gaps between its marks, so its centre is a mean and needn't be a level. Weight in a distant band can pull a mark far out, and the centre too.", "Densities of states are of both spins, and are converged to about 5%, except beside narrow peaks and in dips. Those at the Fermi level are averaged over about 0.1 eV, so beside a steep edge they take in its tail.", "The rest of the states lies in shells that aren't named, such as most elements' outer s, or in no orbital, as between the atoms. Most metals' empty p shells aren't projected on, so their neighbours' counts and shares take in part of that weight."], "values": {"filled_shells": {"V 3d": {"electrons_per_atom": 3.8, "centre_eV": -1.82, "lower_mark_eV": -3.9, "upper_mark_eV": -0.6}, "Mo 4d": {"electrons_per_atom": 5.2, "centre_eV": -2.64, "lower_mark_eV": -4.4, "upper_mark_eV": -0.9}}, "states_at_the_fermi_level_per_eV_per_atom": 0.5, "mean_states_per_eV_per_atom_in_ranges_from_the_fermi_level": {"−1.5 to 0 eV": 1.07, "−0.3 to 0 eV": 0.51, "0 to 0.3 eV": 0.49, "0 to 1.5 eV": 0.77}, "shares_at_the_fermi_level_percent": {"Mo 4d": 57, "V 3d": 25, "the rest": 18}, "states_at_the_fermi_level_per_eV_per_atom_of_its_element": {"V 3d": 0.5, "Mo 4d": 0.38}}, "structure": {"cell": {"a": 6.214}, "sites": [["V", "4a", 0, 0, 0], ["Mo", "4b", 0.5, 0.5, 0.5], ["Mo", "8c", 0.25, 0.25, 0.25]], "relaxed_in": "r²SCAN", "starting_structure": "a calculated one from the Open Quantum Materials Database"}, "ground_state": {"method": "r²SCAN", "program": "our DFT code", "energy_above_hull_meV_per_atom": 3, "magnetic_order": "none"}, "notes_on_the_results": {"notes": ["Within 1.5 eV of the Fermi level the density of states, per eV and atom and averaged over about 0.1 eV, is highest (1.78) at −1.25 eV. It stays above half of that from −2.03 to −0.63 eV. Within 1.5 eV of the Fermi level it is lowest (0.47) at +0.60 eV."]}, "run_times": {"this_property": ["Our DFT code, r²SCAN single point with density of states (4 atoms, 10×10×10 k-mesh, 18×18×18 k-mesh for the density of states): 15 s on 4 vCPUs (Intel Xeon)."]}}